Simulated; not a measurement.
{"formula": "RbGeSbO5", "space_group": "Pna2_1", "property": "Mössbauer parameters", "of": {"nucleus": "121Sb"}, "method": {"name": "r²SCAN", "program": "dft", "known_error": "In our tests its isomer shifts missed 16 measured ones by 0.5 mm/s on average, and its quadrupole couplings missed 83 measured ones of various elements, three of them Sb's, by 10% in the median."}, "notes": ["The parameters are for atoms at rest. Velocities are for the γ ray of 37.13 keV. The coupling is eQVzz, for the ground level's tabulated quadrupole moment Q of −543 mb (Stone, IAEA, INDC(NDS)-0833, 2021). A site's number counts its element's sites in the structure's order.", "The isomer shift is against InSb, from the density at the nucleus by a straight line that is fitted to the measured shifts of 16 sites. In our tests that line put InSb itself at +0.47 mm/s, and not at zero. How well it ranks similar crystals hasn't been tested.", "Spin–orbit coupling is left out, which can move the gradients at and beside Sb. In our tests it moved some heavy elements' by next to nothing, and Bi's in Bi₂Se₃ by over half.", "The remaining notes are on the crystal's structure and ground state.", "The gap in r²SCAN is typically 20 to 30% too narrow, by our tests."], "structure": {"cell": {"a": 13.428, "b": 6.727, "c": 10.818}, "sites": [["Rb", "4a", 0.1102, 0.1962, 0], ["Rb", "4a", 0.1139, 0.7774, 0.2443], ["Ge", "4a", 0.0006, 0.3198, 0.3159], ["Ge", "4a", 0.1807, 0.0087, 0.5648], ["Sb", "4a", 0.119, 0.5053, 0.5638], ["Sb", "4a", 0.2465, 0.7556, 0.817], ["O", "4a", 0.0084, 0.5394, 0.6803], ["O", "4a", 0.014, 0.4918, 0.4351], ["O", "4a", 0.103, 0.8346, 0.8353], ["O", "4a", 0.1045, 0.213, 0.5971], ["O", "4a", 0.1095, 0.8001, 0.5258], ["O", "4a", 0.109, 0.1772, 0.2994], ["O", "4a", 0.2211, 0.5475, 0.6907], ["O", "4a", 0.2224, 0.4662, 0.4381], ["O", "4a", 0.233, 0.5513, 0.945], ["O", "4a", 0.2372, 0.4567, 0.1869]], "relaxed_in": "r²SCAN", "starting_structure": "a measured one from the Crystallography Open Database"}, "values": {"sites": {"Sb1": {"isomer_shift_mm_per_s": 8.74, "quadrupole_coupling_mm_per_s": -3.56, "Vzz_1e21_V_per_m2": 8.12, "asymmetry": 0.67, "Vzz_axis": "towards a neighbouring O"}, "Sb2": {"isomer_shift_mm_per_s": 8.64, "quadrupole_coupling_mm_per_s": -3.19, "Vzz_1e21_V_per_m2": 7.27, "asymmetry": 0.73, "Vzz_axis": "towards a neighbouring O"}}, "mean_isomer_shift_mm_per_s": 8.69}, "ground_state": {"method": "r²SCAN", "program": "dft", "energy_above_hull_meV_per_atom": 0, "magnetic_order": "none"}, "notes_on_the_results": {"notes": ["By Löwdin's projections, Sb1's valence shell holds 0.96 s and 1.74 p electrons, of which the p orbital along the axis of Vzz holds 0.58 electrons, and the two across it 0.58 each on average; Sb2's valence shell holds 0.96 s and 1.74 p electrons, of which the p orbital along the axis of Vzz holds 0.57 electrons, and the two across it 0.58 each on average. These counts move charge from anions to cations, so they compare only between sites with like neighbours, and to about 0.03 electron. In our tests an imbalance of under 0.2 electron followed the gradient poorly. In a few test crystals an s electron was worth about −19 mm/s of shift, and a p electron +1."]}, "run_times": {"this_property": ["r²SCAN single point with electric field gradients (64 atoms, 54 k-points): 76 s on 16 vCPUs (Intel Xeon).", "r²SCAN single point (64 atoms, 54 k-points): 3.0 min on 16 vCPUs (Intel Xeon).", "Together these used 68 vCPU-minutes."]}}